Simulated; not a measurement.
{"formula": "BaAg2IrF8", "space_group": "P2/m", "property": "lattice thermal conductivity", "of": {"temperature_K": 300}, "method": {"name": "harmonic phonons by finite displacements in r²SCAN", "program": "Our DFT code for the forces and phonopy 4.13 for the interpolation, with our own scripts for the force constants and sums", "known_error": "In our tests of r²SCAN, 11 of 136 crystals with a measured structure had an imaginary mode, and in 7 crystals whose lowest mode was at 20i to 73i cm⁻¹, VASP's lay within 9 cm⁻¹ of it."}, "notes": ["Wavevectors q are in the reciprocal axes of the conventional cell.", "The values leave out spin–orbit coupling.", "The remaining notes are on the crystal's structure and ground state.", "The magnetic orders were compared without spin–orbit coupling, which is strong on Ir, and can change which is lowest.", "r²SCAN can choose the wrong magnetic order, or give one to a crystal that really has none."], "caution": "Some of these results are doubtful; see the notes after them.", "values": {"conductivity_W_per_m_K": null}, "structure": {"cell": {"a": 4.441, "b": 7.729, "c": 5.526, "beta": 97.59}, "sites": [["Ag", "2i", 0, 0.2521, 0], ["Ba", "1g", 0.5, 0, 0.5], ["Ir", "1h", 0.5, 0.5, 0.5], ["F", "2m", 0.0359, 0, 0.7587], ["F", "2n", 0.1223, 0.5, 0.2837], ["F", "4o", 0.4007, 0.3102, 0.7136]], "relaxed_in": "r²SCAN", "starting_structure": "a calculated one from the Alexandria database"}, "ground_state": {"method": "r²SCAN", "program": "our DFT code", "energy_above_hull_meV_per_atom": 67, "magnetic_order": "antiferromagnetic"}, "notes_on_the_results": {"notes": ["No conductivity was calculated, since the Boltzmann equation needs every phonon to be real.", "With so small a gap the electrons are smeared by 0.15 eV, as a metal's are, which can put some of them across it.", "There are imaginary modes at 8 of the 8 wavevectors that were calculated. The lowest calculated mode is 728i cm⁻¹ at q = (1/2, 1/2, 0). It has 100% of its kinetic energy on F. F moves furthest. So the crystal, as calculated, would distort at 0 K.", "In a magnet with a gap, an imaginary mode of over half the spectrum's highest frequency may mean that the electrons' calculated state is itself unstable, or nearly so, to another order of charges or orbitals. Its size may then be far off, and it needn't show that the real crystal distorts.", "The remaining notes are on the crystal's structure and ground state.", "Without a U, the gap in r²SCAN of a compound with moments on an open d shell can be several times too narrow.", "Spin–orbit coupling takes the ground state's largest spin moment from 0.48 to 0.29 μB."]}, "run_times": {"this_property": ["Our DFT code, r²SCAN single point, 104 runs (spin-polarised): from 59 s (24 atoms, 160 k-points) to 8.9 min (48 atoms, 80 k-points) on 16 vCPUs (AMD EPYC), summing to 8.5 h.", "phonopy, phonon spectrum and thermal properties from given force constants (12 atoms): 2 s on 4 vCPUs (AMD EPYC).", "phonopy, phonon density of states from given force constants (12 atoms): 2 s on 4 vCPUs (AMD EPYC).", "Together these used 136 vCPU-hours."]}}